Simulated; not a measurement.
{"formula": "NaInGaI3", "space_group": "P2_1/m", "property": "Bader charges", "method": {"name": "r²SCAN+rVV10, with Bader's analysis of the density", "program": "our DFT code", "known_error": "In our tests on over 100 crystals, our DFT code's and VASP's mean charges of an element differed by 0.01 e in the median, and by about 0.3 e at most, in perchlorates, where our DFT code's match a calculation with all the electrons."}, "notes": ["Sites are numbered by element in the order of the structure's list, and are given only where an element's atoms differ by 0.05 e or more.", "A Bader charge is not an oxidation state: in a salt it's usually smaller, and in an alloy it also counts how the atoms share the space.", "Our own script averages the atoms' charges, and gives any maximum of the density on a bond between two like atoms of a non-metal or metalloid to those atoms.", "The values leave out spin–orbit coupling.", "The remaining notes are on the crystal's structure and ground state.", "The gap of a halide in r²SCAN+rVV10 is typically 25 to 35% too narrow, by our tests."], "values": {"mean_charges_e": {"Na": 0.86, "In": 0.64, "Ga": 0.44, "I": -0.65}, "charges_of_unlike_sites_e": {"I1": -0.74, "I2": -0.58, "I3": -0.63}, "mean_basin_volumes_Å3": {"Na": 10.1, "In": 30.0, "Ga": 20.8, "I": 49.3}}, "structure": {"cell": {"a": 8.791, "b": 4.429, "c": 11.335, "beta": 103.42}, "sites": [["Na", "2e", 0.1534, 0.25, 0.1519], ["In", "2e", 0.7548, 0.25, 0.299], ["Ga", "2e", 0.5967, 0.25, 0.5355], ["I", "2e", 0.1187, 0.25, 0.8737], ["I", "2e", 0.1557, 0.25, 0.4306], ["I", "2e", 0.5794, 0.25, 0.7816]], "relaxed_in": "r²SCAN+rVV10", "starting_structure": "a calculated one from the Alexandria database"}, "ground_state": {"method": "r²SCAN+rVV10", "program": "our DFT code", "energy_above_hull_meV_per_atom": 67, "magnetic_order": "none"}, "notes_on_the_results": {"notes": ["The basins leave out 3% of the cell, where the density is under 0.001 electrons per bohr³."]}, "run_times": {"this_property": ["Our DFT code, r²SCAN+rVV10 single point with Bader charges (12 atoms, 100 k-points): 8 s on 16 vCPUs (AMD EPYC)."]}}